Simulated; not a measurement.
{"formula": "BaRu2O6", "space_group": "Pbam", "property": "band gap", "method": {"name": "HSE06, without phonons or spin–orbit coupling", "program": "dft", "known_error": "In our one test on a magnet of a 4d or 5d metal HSE06's gap was about 2 eV wider than the measured one, and in 44 magnetic insulators of 3d metals it missed by 0.7 eV on average."}, "notes": ["Whether the gap is direct is judged in the zone of the magnetic cell, which is twice as large as the crystal's primitive cell and folds its bands.", "The remaining notes are on the crystal's structure and ground state.", "r²SCAN can choose the wrong magnetic order, or give one to a crystal that really has none."], "caution": "Some of these results are doubtful; see the notes after them.", "values": {"band_gap_eV": 1.68, "gap_type": "indirect", "least_direct_gap_eV": 1.71}, "structure": {"cell": {"a": 6.037, "b": 10.097, "c": 3.815}, "sites": [["Ba", "2a", 0, 0, 0], ["Ru", "4h", 0.0758, 0.3549, 0.5], ["O", "4g", 0.0846, 0.3519, 0], ["O", "4h", 0.1177, 0.7973, 0.5], ["O", "4h", 0.1935, 0.5357, 0.5]], "relaxed_in": "r²SCAN", "starting_structure": "a calculated one from the Open Quantum Materials Database"}, "ground_state": {"method": "r²SCAN", "program": "dft", "energy_above_hull_meV_per_atom": 62, "band_gap_eV": 0.45, "magnetic_order": "antiferromagnetic"}, "notes_on_the_results": {"notes": ["HSE06 can hold up moments and open a false gap in a compound of a 4d or 5d metal that is really a metal, as many ruthenates and molybdates are.", "The remaining notes are on the crystal's structure and ground state.", "The crystal lies 62 meV per atom above another structure of this formula, one built by analogy with a form of SrRu₂O₆, in space group P-31m.", "The ground state leaves out spin–orbit coupling, which is strong on Ru, and can change or remove the moments, and with them the order and any gap."]}, "run_times": {"this_property": ["HSE06 single point with band energies (36 atoms, 18 k-points, bands at 7 k-points, spin-polarised): 2.1 min on 16 vCPUs (AMD EPYC)."]}}